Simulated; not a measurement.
{"material": "amorphous Si₄O₅N₂", "defect": "F in place of N", "method": "These results are calculated by density functional theory, in the hybrid HSE06 unless a key names another functional. The film is modelled by 6 periodic cells, with no surface, which were chosen from 32 for a low energy, a wide gap and few dangling bonds. First learned NEP potentials quenched them from the melt at about 4 K/ps and a chosen density, with springs against gas molecules, and the learned PET-MAD-S 1.6 annealed those. r²SCAN then aged each by keeping whichever of over 100 local disturbances lowered it, and r²SCAN+rVV10 relaxed it to zero stress. Plain r²SCAN then relaxed its atoms once more. Each site is a random N atom of a cell. The film only relaxes about the defect, and isn't melted or annealed with it, so an impurity that was there during growth may be bonded otherwise. Our plane-wave PAW DFT code relaxed each charge at fixed volume and spin, first in r²SCAN (500 eV) from distorted starts and from the neighbouring charges' structures, and then in HSE06 (450 eV) from the best of those, at the k-point (¼, ¼, ¼), with Γ too for the band edges. Spin–orbit coupling and zero-point motion are left out. Charged cells have Kumagai and Oba's correction, and vertical levels that of Gake et al., both in our own code, with the film's dielectric constants from perturbation theory in r²SCAN, at Γ in one to three of its cells.", "known_error": "In our tests, mostly on vacancies, H and main-group guests in oxides and nitrides, a site's thermodynamic level in HSE06 moved by 0.05 eV in VASP at the same structures (root mean square), by 0.2 in a cell four times as large, and by 0.2 with 60% more starts, which moved a mean of six sites by 0.1. Most hardly moved, and a few by 1 eV or more. Those starts moved HSE06's vertical levels by 0.4 eV, and formation energies in both HSE06 and r²SCAN by 0.2, apart from two sites in Si₃N₄. Where we compared them, HSE06's gaps of such cells lay from about 1.5 eV under measured ones (SiO₂ and AlN) to about 1 over (Nb₂O₅), so whether a level near an edge is in a real film's gap isn't settled.", "check_against_measurements": "We found no measured level of an identified defect in an amorphous nitride. In HSE06, eleven vertical levels in amorphous oxides were 0.9 eV from measured absorption, photoemission and detrapping energies (root mean square), which misses our bar of 0.6, though an absorption also has the attraction that these leave out. The error in a change was 1.2 eV, against 2.1 for predicting none. HSE06's thermodynamic levels in two silicate glasses failed against redox potentials in melts: under 80% of pairs were in order, and changes were worse than predicting none. A melt compensates each charge and these cells don't, and the errors follow the defect's charge, by about 1 eV for each unit.", "warnings": ["Some of these results are doubtful; see the notes after them."], "definitions": "A level is the Fermi level at which two relaxed charges are equal in energy, whatever barrier lies between them. A vertical level keeps the atoms of its first charge, and has no attraction between electron and hole. Each method's edges are its own highest filled and lowest empty levels of the same cell with nothing added. They can be tail states, and they and the film's own traps can lie on the miscoordinated atoms that a fast quench leaves. U is the level at which a charge gains an electron less that at which it loses one. It is given only at sites where every carrier is on or beside the defect, so its mean needn't be the difference of the mean levels. A carrier counts as spread if under about half of it lies in a sphere of 15 atoms' volume. So small a cell can't hold a shallow, hydrogen-like state. A state with no unpaired electron is spin-restricted. Each method has its own state of each charge, which is the lowest that it found, except that one with a spread carrier has to be 0.7 eV lower to count, and one with a carrier trapped elsewhere 0.5 eV. Charges that weren't tried can be lower, as the film itself can trap further carriers. A bond is any contact within 0.45 Å of the covalent radii's sum that no third atom bridges at over 80°. Formation energies have the Fermi level at the method's own valence edge, and exchange atoms with F₂ molecules and N₂ molecules. They leave out what the glass itself gained, where undoing the defect shows a gain. An atom's spin or share is that in its Voronoi cell.", "charges_tried": ["+2", "+1", "0", "−1"], "site": "3 of 6", "place_angstrom": [0.46, 5.58, 5.05], "bonds_of_the_N_that_was_there_in_r2scan": "Si at 1.74, Si at 1.75, Si at 1.76 Å", "the_host_cells_atoms_by_number_of_bonds_in_r2scan": {"N": {"2": 1, "3": 19}, "O": {"2": 49, "3": 1}, "Si": {"4": 40}}, "structure_before_relaxing_made_from_the_r2scan_host": {"lattice_angstrom": [[11.6, 0.267, -0.137], [0.267, 11.379, 0.111], [-0.137, 0.111, 11.269]], "positions_angstrom": {"N1": [10.66, 8.31, 9.76], "N2": [6.32, 10.65, 8.86], "N3": [9.03, 11.58, 1.66], "N4": [0.38, 2.73, 5.43], "N5": [5.75, 4.04, 0.46], "N6": [9.39, 2.13, 3.01], "N7": [8.71, 9.1, 3.46], "N8": [8.63, 5.84, 7.69], "N9": [0.14, 0.65, 1.58], "N10": [6.67, 2.21, 2.33], "N11": [10.75, 4.31, 6.97], "N12": [6.75, 9.85, 6.01], "N13": [4.08, 11.04, 10.7], "N14": [3.14, 1.03, 8.37], "N15": [11.04, 7.17, 7.24], "N16": [11.23, 8.55, 4.75], "N17": [7.51, 11.49, 4.0], "N18": [1.23, 5.93, 2.29], "N19": [3.11, 2.29, 5.88], "O20": [8.53, 3.52, 9.01], "O21": [10.58, 6.41, 0.52], "O22": [11.06, 1.41, 7.45], "O23": [10.73, 4.4, 2.2], "O24": [3.9, 9.74, 8.29], "O25": [10.17, 6.84, 2.97], "O26": [8.75, 8.47, 7.62], "O27": [2.94, 11.08, 1.73], "O28": [3.9, 3.63, 8.17], "O29": [2.16, 3.85, 3.79], "O30": [10.66, 10.77, 3.22], "O31": [3.96, 5.94, 7.03], "O32": [4.07, 2.56, 1.99], "O33": [8.33, 3.08, 0.31], "O34": [1.47, 10.13, 3.6], "O35": [3.3, 7.2, 0.8], "O36": [1.34, 1.04, 10.48], "O37": [1.55, 10.59, 7.69], "O38": [4.62, 1.1, 4.02], "O39": [4.81, 9.13, 1.45], "O40": [5.85, 6.69, 0.59], "O41": [3.05, 4.59, 0.67], "O42": [1.83, 1.27, 3.64], "O43": [1.87, 7.54, 6.35], "O44": [5.56, 0.97, 6.52], "O45": [10.76, 10.06, 7.71], "O46": [6.25, 8.66, 4.02], "O47": [3.63, 11.07, 6.06], "O48": [3.56, 2.44, 10.71], "O49": [9.65, 4.41, 4.5], "O50": [1.16, 6.38, 10.83], "O51": [8.02, 4.45, 2.36], "O52": [11.61, 11.2, 5.51], "O53": [8.81, 10.16, 10.03], "O54": [7.75, 1.23, 9.98], "O55": [11.31, 10.87, 10.62], "O56": [6.25, 4.62, 7.84], "O57": [5.22, 0.18, 1.65], "O58": [1.4, 2.96, 7.97], "O59": [4.95, 8.57, 10.26], "O60": [7.26, 5.57, 10.06], "O61": [10.77, 5.58, 9.39], "O62": [6.6, 7.23, 6.44], "O63": [3.04, 6.22, 4.48], "O64": [4.67, 5.67, 9.63], "O65": [4.3, 8.2, 5.75], "O66": [10.1, 9.19, 1.02], "O67": [8.22, 11.56, 7.68], "O68": [10.29, 2.01, 10.48], "O69": [8.93, 7.15, 5.3], "Si70": [2.94, 1.07, 10.08], "Si71": [4.12, 3.39, 0.61], "Si72": [5.16, 1.51, 2.57], "Si73": [10.22, 0.91, 2.2], "Si74": [3.32, 6.95, 5.93], "Si75": [3.11, 10.95, 7.59], "Si76": [11.1, 5.98, 1.97], "Si77": [7.33, 9.91, 4.32], "Si78": [1.48, 0.11, 2.59], "Si79": [4.7, 5.01, 8.13], "Si80": [7.89, 1.13, 2.8], "Si81": [7.65, 4.85, 8.64], "Si82": [8.73, 2.47, 10.25], "Si83": [4.25, 1.02, 5.56], "Si84": [11.66, 11.25, 7.12], "Si85": [5.82, 5.58, 10.8], "Si86": [10.34, 5.67, 7.84], "Si87": [4.74, 7.85, 0.46], "Si88": [5.88, 8.44, 5.6], "Si89": [10.32, 8.54, 8.07], "Si90": [9.41, 10.02, 2.23], "Si91": [8.19, 7.19, 6.76], "Si92": [10.2, 9.68, 10.7], "Si93": [9.71, 7.88, 4.1], "Si94": [9.41, 3.85, 3.0], "Si95": [1.88, 2.52, 4.67], "Si96": [2.24, 5.98, 0.85], "Si97": [0.07, 2.6, 7.14], "Si98": [2.92, 2.53, 7.57], "Si99": [11.06, 4.46, 5.28], "Si100": [11.49, 0.99, 10.96], "Si101": [11.18, 6.78, 10.39], "Si102": [7.14, 3.5, 1.34], "Si103": [1.76, 5.41, 3.88], "Si104": [6.72, 11.09, 7.17], "Si105": [0.36, 7.08, 5.94], "Si106": [4.88, 10.02, 9.55], "Si107": [7.88, 11.23, 9.26], "Si108": [11.73, 10.12, 4.33], "Si109": [4.36, 10.63, 1.11], "F110": [0.46, 5.58, 5.05]}}, "gap_in_hse06_ev": 5.06, "gap_in_r2scan_ev": 4.09, "levels": [{"charges": "+2/+1", "above_valence_edge_in_hse06_ev": 1.19, "below_conduction_edge_in_hse06_ev": 3.87, "above_valence_edge_in_r2scan_ev": 0.49, "notes_on_hse06": ["Here the spin changes on the atoms beside the F, and hardly on the F itself."]}, {"charges": "+1/0", "above_valence_edge_in_hse06_ev": 0.11, "below_conduction_edge_in_hse06_ev": 4.95, "above_valence_edge_in_r2scan_ev": -0.52, "notes_on_hse06": ["Here the spin changes on the atoms beside the F, and hardly on the F itself."]}, {"charges": "0/−1", "above_valence_edge_in_hse06_ev": 3.39, "below_conduction_edge_in_hse06_ev": 1.67, "above_valence_edge_in_r2scan_ev": 2.63, "notes_on_hse06": ["Here a carrier lies mainly on the film's atoms beyond the defect's first neighbours at charge −1, in a trap that the film has anyway or that the defect made."]}, {"charges": "+2/0", "above_valence_edge_in_hse06_ev": 0.65, "below_conduction_edge_in_hse06_ev": 4.41, "above_valence_edge_in_r2scan_ev": -0.01}], "vertical_levels": [{"from_charge": "+1", "to_charge": "+2", "above_valence_edge_in_hse06_ev": -0.68, "below_conduction_edge_in_hse06_ev": 5.74, "notes_on_hse06": ["Here it lies within the valence band."]}, {"from_charge": "+1", "to_charge": "0", "above_valence_edge_in_hse06_ev": 3.85, "below_conduction_edge_in_hse06_ev": 1.21}], "u_by_charge_in_hse06_ev": {"+1": -1.08}, "states_in_hse06": [{"charge": "+2", "unpaired_electrons": 0, "lowest_of_the_charges_tried_at_fermi_levels": "below 0.65 eV", "formation_energy_in_hse06_ev": -1.1, "formation_energy_in_r2scan_ev": 0.22, "correction_included_in_hse06_ev": 1.36, "bonds_of_the_added_F": "Si at 1.82, Si at 1.85 Å", "unpaired_electrons_tried_in_either_method": [0], "starts": {"HSE06": 1, "r²SCAN": 12}, "largest_force_ev_per_angstrom": 0.033, "relaxed_positions_of_atoms_that_moved_over_0.15_angstrom": {"N18": [1.33, 5.92, 2.17], "O25": [10.36, 6.85, 3.07], "O31": [4.02, 5.81, 6.94], "O35": [3.31, 7.26, 0.66], "O43": [1.88, 7.26, 6.27], "O63": [3.18, 6.15, 4.38], "Si96": [2.3, 6.03, 0.65], "Si99": [10.85, 4.28, 5.39], "Si103": [2.23, 5.32, 3.44], "Si105": [0.31, 7.22, 6.1], "F110": [0.16, 5.57, 5.27]}}, {"charge": "+1", "unpaired_electrons": 1, "carriers": "on or beside the defect", "formation_energy_in_hse06_ev": 0.09, "formation_energy_in_r2scan_ev": 0.71, "correction_included_in_hse06_ev": 0.36, "bonds_of_the_added_F": "Si at 1.77, Si at 1.78 Å", "atoms_with_most_spin": [{"atom": "Si99", "spin": 0.57, "from_the_added_atom_angstrom": 2.7, "bonds": "O at 1.62, N at 1.73, N at 1.76 Å"}, {"atom": "F110", "spin": 0.1}], "other_minima": [{"uncorrected_energy_over_this_in_hse06_ev": -0.29, "unpaired_electrons": 1, "carriers": "some trapped elsewhere in the film"}], "unpaired_electrons_tried_in_either_method": [1], "starts": {"HSE06": 2, "r²SCAN": 19}, "largest_force_ev_per_angstrom": 0.014, "relaxed_positions_of_atoms_that_moved_over_0.15_angstrom": {"N4": [0.32, 2.59, 5.51], "N6": [9.33, 2.08, 2.88], "N16": [11.27, 8.67, 4.84], "O22": [11.15, 1.39, 7.62], "O23": [10.68, 4.42, 2.4], "O25": [10.36, 6.89, 3.08], "O29": [2.1, 3.98, 4.04], "O34": [1.43, 10.35, 3.79], "O37": [1.58, 10.6, 7.34], "O38": [4.66, 1.28, 4.03], "O42": [1.85, 1.45, 3.54], "O43": [1.99, 7.6, 6.43], "O45": [10.89, 10.02, 7.81], "O47": [3.79, 11.09, 6.04], "O49": [9.29, 4.05, 4.6], "O52": [11.26, 11.3, 5.56], "O63": [3.18, 6.36, 4.46], "Si80": [7.84, 1.08, 2.67], "Si99": [10.74, 4.17, 5.3], "Si103": [1.99, 5.52, 3.78], "Si105": [0.46, 7.37, 6.09], "Si108": [11.64, 10.28, 4.39], "F110": [0.77, 6.03, 4.98]}}, {"charge": "0", "unpaired_electrons": 0, "carriers": "on or beside the defect", "lowest_of_the_charges_tried_at_fermi_levels": "above 0.65 eV and below 3.39 eV", "formation_energy_in_hse06_ev": 0.2, "formation_energy_in_r2scan_ev": 0.19, "bonds_of_the_added_F": "Si at 1.61 Å", "shortest_new_or_shortened_unbridged_contacts_between_the_films_cations": ["Si89–Si105 at 2.37 Å"], "unpaired_electrons_tried_in_either_method": [0, 2], "starts": {"HSE06": 1, "r²SCAN": 37}, "largest_force_ev_per_angstrom": 0.022, "relaxed_positions_of_atoms_that_moved_over_0.15_angstrom": {"N4": [0.47, 2.98, 5.51], "N11": [10.38, 3.81, 7.1], "N15": [11.1, 6.05, 6.38], "N18": [1.33, 5.87, 2.08], "O21": [10.68, 6.38, 0.4], "O22": [11.41, 1.34, 7.5], "O25": [10.3, 6.9, 2.89], "O26": [9.0, 8.38, 7.48], "O29": [2.36, 3.83, 3.71], "O35": [3.31, 7.23, 0.63], "O37": [1.61, 10.33, 7.56], "O41": [3.13, 4.59, 0.53], "O43": [1.8, 7.38, 6.42], "O45": [10.69, 10.31, 7.89], "O50": [1.22, 6.35, 10.63], "O61": [10.86, 5.7, 9.17], "Si86": [10.25, 5.36, 7.73], "Si89": [10.53, 8.7, 8.0], "Si96": [2.3, 5.97, 0.63], "Si99": [10.89, 4.51, 5.54], "Si101": [11.24, 6.82, 10.25], "Si103": [1.98, 5.37, 3.59], "Si105": [0.16, 7.36, 6.41], "F110": [0.6, 5.48, 4.41]}}, {"charge": "−1", "unpaired_electrons": 1, "carriers": "some trapped elsewhere in the film", "lowest_of_the_charges_tried_at_fermi_levels": "above 3.39 eV", "formation_energy_in_hse06_ev": 3.59, "formation_energy_in_r2scan_ev": 2.82, "correction_included_in_hse06_ev": 0.3, "bonds_of_the_added_F": "Si at 1.61 Å", "shortest_new_or_shortened_unbridged_contacts_between_the_films_cations": ["Si89–Si105 at 2.36 Å"], "atoms_with_most_spin": [{"atom": "Si90", "spin": 0.67, "from_the_added_atom_angstrom": 5.9, "bonds": "O at 1.67, N at 1.72, N at 1.75 Å"}], "other_minima": [{"uncorrected_energy_over_this_in_hse06_ev": 0.93, "unpaired_electrons": 1}], "unpaired_electrons_tried_in_either_method": [1], "starts": {"HSE06": 2, "r²SCAN": 32}, "largest_force_ev_per_angstrom": 0.024, "relaxed_positions_of_atoms_that_moved_over_0.15_angstrom": {"N1": [10.81, 8.35, 9.67], "N3": [9.14, 11.55, 1.78], "N4": [0.43, 2.98, 5.47], "N7": [8.75, 9.25, 3.45], "N11": [10.35, 3.8, 7.06], "N15": [11.09, 6.05, 6.37], "N17": [7.18, 11.53, 3.75], "N18": [1.31, 5.89, 2.08], "O21": [10.67, 6.41, 0.38], "O22": [11.33, 1.28, 7.33], "O24": [4.08, 9.75, 8.29], "O25": [10.26, 6.98, 2.86], "O26": [8.99, 8.36, 7.49], "O29": [2.3, 3.79, 3.68], "O30": [10.77, 11.23, 3.85], "O32": [4.22, 2.45, 2.05], "O34": [1.42, 10.01, 3.47], "O35": [3.28, 7.17, 0.54], "O37": [1.65, 10.42, 8.2], "O38": [4.45, 1.01, 4.04], "O39": [4.64, 9.07, 1.48], "O42": [1.68, 1.23, 3.75], "O43": [1.79, 7.38, 6.39], "O45": [10.67, 10.29, 7.83], "O47": [3.5, 11.07, 6.17], "O50": [1.21, 6.2, 10.62], "O52": [12.32, 10.75, 5.79], "O59": [5.12, 8.63, 10.32], "O61": [10.8, 5.68, 9.15], "O66": [10.01, 9.17, 0.9], "O69": [8.84, 7.2, 5.15], "Si71": [4.21, 3.29, 0.69], "Si72": [5.32, 1.31, 2.69], "Si73": [10.26, 0.82, 2.45], "Si75": [3.12, 10.91, 7.75], "Si84": [11.91, 11.11, 7.29], "Si86": [10.22, 5.35, 7.7], "Si89": [10.53, 8.67, 7.97], "Si90": [8.79, 9.86, 1.81], "Si96": [2.3, 5.9, 0.64], "Si99": [10.86, 4.52, 5.52], "Si101": [11.24, 6.79, 10.23], "Si103": [1.96, 5.35, 3.57], "Si105": [0.14, 7.37, 6.37], "F110": [0.57, 5.48, 4.39]}}], "notes_on_the_results": {"warnings": ["HSE06 often shares a hole between two O in silica, as at five of our six sites of Al there, where spin resonance finds it on one.", "In Si₃N₄, in both HSE06 and r²SCAN, a longer search lowered a few sites of defects in place of N by 2 eV or more, as the network rebonded about them, so these formation energies are the least settled."]}}